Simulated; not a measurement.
{"material": "amorphous Ge₀.₉Zr₀.₁O₂ on 4H-SiC", "family": "amorphous insulators on GaN and silicon carbide", "design": {"channel": "4H-SiC", "host": "Ge", "guest": "Zr", "share": 0.1, "nitrogen": 0}, "what": "one cell of amorphous Ge₀.₉Zr₀.₁O₂", "formula": "Zr4Ge34O76", "method": "Quenched from the melt with the learned potential PET-MAD, which also gave the vibrations, and relaxed with its cell in r²SCAN (our DFT code). The gap with vibrations is from one snapshot, so its difference from the gap at rest is noisy. A gap is at Γ. It passes over one filled level for every 20 anions, and up to as many empty ones that are spread over fewer than ten atoms. The optical permittivity is from r²SCAN in VASP.", "check_against_measurements": {"summary": "Barriers for holes were compared with 18 photoemission values from three groups, mostly of simple oxides on GaN. A change of insulator within one group's values was 0.63 eV off, against 1.03 eV for predicting no change, but among the metal oxides alone it was hardly better than predicting no change. Barriers for electrons failed the same check (1.6 eV off, no better than no change), and oxynitrides, the interface's own dipole and the other properties are unchecked.", "properties": {"barrier for holes": {"bar": "missed, with an error in a change of 0.63 eV, where 0.5 was allowed and predicting no change gives 1.03", "least_change_taken_as_resolved": "0.65 eV"}}, "failed": {"barrier for electrons": "an error in a change of 1.63 eV, against a bar of 0.50 and 1.60 for predicting no change"}}, "known_limit": "Against 12 measured cases on GaN and SiC, ten of this method's conduction edges were within about 0.8 eV, as often high as low. MgO's was about 3 eV too low, and that of an oxide of Al and Ti 1.5 eV too high. So a change in the barrier for electrons between insulators was no better than predicting none.", "caveats": ["By our own rule, a cell is partly crystallised if its cations' strongest Bragg peak is over half a perfect crystal's. Glassy ones have 0.15 to 0.4 of it, and some lie between.", "The hybrid's gaps of these glasses can miss those of real films by about 2 eV either way. Silica's is 9.9 eV against a measured 8.9 (Afanas'ev and Stesmans, 2000), and MgO's barriers on GaN are 2.3 eV for holes and 0.1 for electrons, against a measured 1.2 and 2.8 (Supardan and colleagues, 2019)."], "quench_ps": 14.7, "partly_crystallised": false, "density_g_cm3": 3.668, "optical_permittivity_zz": 2.656, "gap_ev": {"r2scan": 3.723, "hse06": 4.891, "dielectric_dependent_pbe0": 6.975, "dielectric_dependent_pbe0_with_vibrations": 6.598}, "cations": {"Ge": {"anions_around": 4.0, "median_bond_angstrom": 1.747}, "Zr": {"anions_around": 5.75, "median_bond_angstrom": 2.02}}, "largest_force_left_ev_angstrom": 0.025, "structure_from_learned_potential": {"lattice_angstrom": [[12.165, 0.0, 0.0], [0.0, 12.165, 0.0], [0.0, 0.0, 12.165]], "sites_fractional": [["O", 0.3057, 0.8911, 0.4501], ["O", 0.4102, 0.2026, 0.7138], ["O", 0.2938, 0.4814, 0.3886], ["O", 0.35, 0.2622, 0.9206], ["Ge", 0.3693, 0.6443, 0.7055], ["Ge", 0.2481, 0.9587, 0.3404], ["Ge", 0.8032, 0.5472, 0.6843], ["Ge", 0.6415, 0.185, 0.483], ["O", 0.1583, 0.0651, 0.3678], ["O", 0.3627, 0.694, 0.351], ["O", 0.2172, 0.0922, 0.8153], ["Ge", 0.7219, 0.167, 0.9741], ["O", 0.5897, 0.6685, 0.4353], ["O", 0.8682, 0.1902, 0.662], ["O", 0.7649, 0.1009, 0.4738], ["Zr", 0.8279, 0.9518, 0.8192], ["Ge", 0.6304, 0.7626, 0.3298], ["O", 0.1115, 0.796, 0.0382], ["O", 0.319, 0.3749, 0.5826], ["Ge", 0.1989, 0.9078, 0.9728], ["O", 0.2193, 0.8717, 0.8359], ["Ge", 0.0592, 0.1365, 0.4411], ["O", 0.3501, 0.9973, 0.6498], ["Ge", 0.8211, 0.5901, 0.9469], ["O", 0.3102, 0.6824, 0.948], ["O", 0.8495, 0.4605, 0.9891], ["Ge", 0.9771, 0.564, 0.2546], ["O", 0.7223, 0.4813, 0.3943], ["O", 0.4627, 0.5159, 0.241], ["O", 0.9639, 0.0635, 0.8101], ["O", 0.4788, 0.5294, 1.0], ["O", 0.9464, 0.8846, 0.1763], ["O", 0.2111, 0.3373, 0.1306], ["Ge", 0.1802, 0.3383, 0.601], ["O", 0.6716, 0.2881, 0.5808], ["O", 0.03, 0.4766, 0.1517], ["O", 0.1791, 0.8738, 0.2429], ["O", 0.4541, 0.878, 0.8202], ["O", 0.7854, 0.0255, 0.2448], ["Ge", 0.6268, 0.5372, 0.484], ["Ge", 0.9737, 0.4759, 0.5155], ["Ge", 0.4649, 0.0886, 0.6465], ["O", 0.0947, 0.6695, 0.8459], ["O", 0.6752, 0.5605, 0.6172], ["O", 0.8346, 0.3533, 0.2346], ["O", 0.9529, 0.1823, 0.3587], ["O", 0.1356, 0.2377, 0.5106], ["O", 0.451, 0.1058, 0.0688], ["Ge", 0.3796, 0.4736, 0.5028], ["O", 0.0119, 0.5124, 0.3831], ["Ge", 0.4666, 0.2318, 0.001], ["Ge", 0.0814, 0.101, 0.874], ["O", 0.8173, 0.963, 0.6562], ["O", 0.2713, 0.5536, 0.7602], ["O", 0.0495, 0.6869, 0.2498], ["O", 0.3604, 0.0087, 0.2639], ["O", 0.8374, 0.5812, 0.2287], ["Ge", 0.3374, 0.0455, 0.1287], ["Ge", 0.574, 0.8835, 0.7316], ["O", 0.9042, 0.5813, 0.586], ["Zr", 0.4293, 0.787, 0.4749], ["Ge", 0.1328, 0.2239, 0.0849], ["O", 0.83, 0.2478, 0.9265], ["Ge", 0.5158, 0.4615, 0.1213], ["O", 0.7318, 0.8532, 0.0928], ["O", 0.399, 0.6055, 0.5691], ["O", 0.0957, 0.0041, 0.9832], ["Ge", 0.8083, 0.311, 0.6211], ["O", 0.5173, 0.4442, 0.4779], ["O", 0.8135, 0.4092, 0.7246], ["O", 0.316, 0.9255, 0.0486], ["Ge", 0.4537, 0.6583, 0.9409], ["Ge", 0.339, 0.5726, 0.2853], ["O", 0.6924, 0.8472, 0.7977], ["O", 0.9996, 0.2302, 0.1333], ["Ge", 0.863, 0.0708, 0.5801], ["O", 0.7673, 0.8084, 0.3239], ["O", 0.1006, 0.229, 0.9425], ["O", 0.2148, 0.1185, 0.1318], ["O", 0.5125, 0.1291, 0.5152], ["Ge", 0.2927, 0.2147, 0.7963], ["Ge", 0.3322, 0.8913, 0.7463], ["Zr", 0.8047, 0.18, 0.2862], ["Ge", 0.8068, 0.8917, 0.2113], ["Ge", 0.0668, 0.8118, 0.1865], ["Ge", 0.1688, 0.4709, 0.1097], ["O", 0.6569, 0.4568, 0.1465], ["O", 0.7546, 0.2044, 0.1145], ["O", 0.4674, 0.3288, 0.106], ["O", 0.611, 0.6905, 0.2063], ["Ge", 0.212, 0.5967, 0.8841], ["O", 0.8883, 0.3605, 0.5101], ["O", 0.7399, 0.0348, 0.93], ["Ge", 0.7497, 0.4672, 0.2547], ["O", 0.1901, 0.2987, 0.7389], ["O", 0.518, 0.7651, 0.0109], ["O", 0.694, 0.6375, 0.9908], ["O", 0.0944, 0.4528, 0.5904], ["O", 0.8248, 0.6204, 0.8049], ["Ge", 0.0107, 0.745, 0.9325], ["O", 0.2463, 0.572, 0.1748], ["O", 0.9249, 0.6674, 0.0144], ["O", 0.3129, 0.7715, 0.6641], ["O", 0.593, 0.2226, 0.9345], ["Zr", 0.879, 0.3199, 0.064], ["O", 0.6585, 0.229, 0.3488], ["O", 0.5257, 0.8225, 0.6098], ["Ge", 0.6447, 0.7412, 0.0754], ["O", 0.9394, 0.8439, 0.8684], ["O", 0.1707, 0.4895, 0.9674], ["O", 0.4806, 0.6455, 0.7977], ["O", 0.58, 0.0291, 0.7075], ["O", 0.9957, 0.044, 0.5322], ["O", 0.5339, 0.8587, 0.3678]]}, "structure_after_r2scan": {"lattice_angstrom": [[11.931, -0.34, -0.367], [-0.34, 12.949, -0.09], [-0.367, -0.09, 11.889]], "sites_fractional": [["O", 0.3156, 0.8858, 0.4455], ["O", 0.4086, 0.1843, 0.6992], ["O", 0.285, 0.492, 0.3747], ["O", 0.3572, 0.239, 0.9182], ["Ge", 0.3482, 0.6489, 0.6983], ["Ge", 0.247, 0.9604, 0.3476], ["Ge", 0.8126, 0.5352, 0.69], ["Ge", 0.6327, 0.1675, 0.4791], ["O", 0.1385, 0.0329, 0.3877], ["O", 0.3765, 0.6899, 0.3358], ["O", 0.212, 0.085, 0.8027], ["Ge", 0.7324, 0.1645, 0.9744], ["O", 0.6069, 0.6768, 0.4429], ["O", 0.8643, 0.2032, 0.6747], ["O", 0.7683, 0.1088, 0.4784], ["Zr", 0.8261, 0.952, 0.8243], ["Ge", 0.6433, 0.762, 0.3337], ["O", 0.1101, 0.8059, 0.0373], ["O", 0.3247, 0.3877, 0.5774], ["Ge", 0.1942, 0.9188, 0.9805], ["O", 0.2127, 0.8762, 0.8445], ["Ge", 0.0619, 0.1308, 0.4425], ["O", 0.3396, 0.9825, 0.6554], ["Ge", 0.8242, 0.5854, 0.9591], ["O", 0.3012, 0.6747, 0.9437], ["O", 0.8443, 0.4637, 0.003], ["Ge", 0.9884, 0.5674, 0.2594], ["O", 0.7222, 0.4895, 0.3966], ["O", 0.4589, 0.5097, 0.2332], ["O", 0.9611, 0.0608, 0.7998], ["O", 0.4672, 0.5252, 0.9902], ["O", 0.9545, 0.8814, 0.1871], ["O", 0.2245, 0.3627, 0.1], ["Ge", 0.1904, 0.3289, 0.5909], ["O", 0.6598, 0.2738, 0.5733], ["O", 0.0327, 0.4778, 0.1594], ["O", 0.1885, 0.8758, 0.239], ["O", 0.4488, 0.8674, 0.8281], ["O", 0.7898, 0.0188, 0.2441], ["Ge", 0.6317, 0.5495, 0.4822], ["Ge", 0.9738, 0.463, 0.5164], ["Ge", 0.4591, 0.0701, 0.6478], ["O", 0.0822, 0.6825, 0.8327], ["O", 0.685, 0.564, 0.6209], ["O", 0.8257, 0.3567, 0.2435], ["O", 0.9576, 0.1737, 0.35], ["O", 0.1598, 0.2316, 0.4891], ["O", 0.4611, 0.1225, 0.0984], ["Ge", 0.3721, 0.488, 0.4972], ["O", 0.017, 0.517, 0.392], ["Ge", 0.4778, 0.2256, 0.0067], ["Ge", 0.0845, 0.0974, 0.8702], ["O", 0.8021, 0.9789, 0.6595], ["O", 0.2444, 0.5604, 0.7454], ["O", 0.061, 0.6879, 0.2518], ["O", 0.3519, 0.0342, 0.2839], ["O", 0.8453, 0.5777, 0.2309], ["Ge", 0.3363, 0.0699, 0.1443], ["Ge", 0.5652, 0.8817, 0.7405], ["O", 0.9207, 0.5606, 0.5988], ["Zr", 0.4349, 0.7874, 0.4626], ["Ge", 0.1468, 0.2437, 0.0738], ["O", 0.8312, 0.2577, 0.9337], ["Ge", 0.5125, 0.4623, 0.1125], ["O", 0.7353, 0.8464, 0.0929], ["O", 0.3822, 0.6153, 0.5614], ["O", 0.0955, 0.0109, 0.9854], ["Ge", 0.7996, 0.3088, 0.6191], ["O", 0.5113, 0.468, 0.4741], ["O", 0.804, 0.4043, 0.7238], ["O", 0.3154, 0.9565, 0.0582], ["Ge", 0.4444, 0.6488, 0.9375], ["Ge", 0.3422, 0.5731, 0.272], ["O", 0.6891, 0.8498, 0.8059], ["O", 0.0172, 0.2616, 0.1257], ["Ge", 0.8639, 0.0852, 0.5993], ["O", 0.7815, 0.8153, 0.3321], ["O", 0.1108, 0.2218, 0.9303], ["O", 0.2245, 0.1515, 0.1419], ["O", 0.5094, 0.0986, 0.514], ["Ge", 0.2971, 0.1981, 0.7862], ["Ge", 0.3218, 0.8814, 0.7511], ["Zr", 0.7967, 0.1662, 0.2893], ["Ge", 0.8138, 0.8926, 0.216], ["Ge", 0.0695, 0.8072, 0.1882], ["Ge", 0.1615, 0.4799, 0.0935], ["O", 0.657, 0.4702, 0.1426], ["O", 0.7654, 0.1988, 0.1203], ["O", 0.4801, 0.3317, 0.0968], ["O", 0.623, 0.686, 0.2104], ["Ge", 0.1902, 0.6022, 0.8705], ["O", 0.8762, 0.3559, 0.5046], ["O", 0.7566, 0.0403, 0.9369], ["Ge", 0.7533, 0.4693, 0.2574], ["O", 0.2039, 0.2851, 0.7283], ["O", 0.518, 0.749, 0.0127], ["O", 0.6982, 0.6371, 0.9896], ["O", 0.0952, 0.4255, 0.589], ["O", 0.8372, 0.6068, 0.8142], ["Ge", 0.0049, 0.7479, 0.9258], ["O", 0.2466, 0.5804, 0.1557], ["O", 0.9348, 0.6698, 0.0199], ["O", 0.289, 0.7671, 0.67], ["O", 0.5963, 0.2036, 0.9345], ["Zr", 0.88, 0.3316, 0.0781], ["O", 0.6427, 0.2, 0.3395], ["O", 0.5162, 0.8216, 0.6131], ["Ge", 0.6512, 0.7324, 0.0764], ["O", 0.934, 0.8452, 0.87], ["O", 0.1315, 0.5048, 0.951], ["O", 0.4668, 0.6439, 0.7922], ["O", 0.5722, 0.0192, 0.7231], ["O", 0.9977, 0.069, 0.5538], ["O", 0.5471, 0.852, 0.3632]]}, "run_times": ["r²SCAN and HSE06 on the channel's crystal in our DFT code (8 atoms): 8 s on 16 vCPUs (Intel Xeon).", "melt, quench and vibrations of the glass with PET-MAD, 6 runs (114 atoms): 2,086 to 2,244 s each on 4 vCPUs (AMD EPYC).", "r²SCAN relaxation of the glass in our DFT code, 6 runs (114 atoms): 181 to 609 s each on 16 vCPUs (AMD EPYC, Intel Xeon).", "levels of the glass in our DFT code, once with HSE06 and twice with dielectric-dependent PBE0, 6 runs (114 atoms): 412 to 1,887 s each on 16 vCPUs (AMD EPYC, Intel Xeon).", "melt and quench of the insulator on the channel with PET-MAD, 10 runs (285 atoms): 617 to 4,055 s each on 16 vCPUs (AMD EPYC, Intel Xeon).", "r²SCAN relaxation of the stack in our DFT code, 10 runs (381 atoms): 232 to 608 s each on 16 vCPUs (Intel Xeon)."]}